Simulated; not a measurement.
{"title": "Selective deposition: the packing of a layer of BuCHCH₂ [1-hexene] on bare Mo(110)", "series": [{"series": "Selective deposition: a layer of BuCHCH₂ [1-hexene] on each surface", "what_changes": "the surface"}, {"series": "Selective deposition: a layer of each inhibitor on bare Mo(110)", "what_changes": "the inhibitor"}], "layer": "a layer of whole BuCHCH₂ molecules", "equation": "BuCHCH₂ → BuCHCH₂*", "notation": "A star marks what is bound to the surface.", "method": {"slab": "The slab was cut from the bulk crystal, with 4 atomic layers. The lowest 2 are held at the bulk's places. Its pattern was then repeated in a wider cell. For this record DFT relaxed all but the 44 held atoms of the slab's 88 (Mo₈₈), in a periodic cell of 12.96 by 13.34 Å at 117° (1.54 nm²) that is 27.5 Å high.", "dft": "Plane-wave PAW DFT, with a cutoff of 510 eV (around which the plane waves fade out), a 2×2 mesh of k-points shifted from Γ by 0.5 and 0.5 of a step, Gaussian smearing of 0.2 eV and a dipole correction. Each gas is one molecule in a box, at the same cutoff. Structures were converged on r²SCAN+rVV10's own forces, nearly always to 0.04 eV/Å, and to 0.1 unless a doubt says otherwise, by our optimiser, in which a learned potential only chooses the next point. Each energy is then a single point with a search for lower electronic states, magnetic ones included. The values in optB88-vdW, rev-vdW-DF2 and RPBE are such single points on r²SCAN+rVV10's structures, and not those methods' own minima or saddles. RPBE has no dispersion term, so can put a state that dispersion binds, as it does a large adsorbed molecule, far too high.", "form": "Its form is the adsorbed molecule's, with no further reaction.", "search": "Molecules were added one at a time, from 597 starts in all, which the potential PET-MAD (PET-MAD-S 1.6, learned from r²SCAN without spin), with D3(BJ) added, relaxed and ranked. The molecules could change their sites, and evenly spaced starts were tried too. The best were also annealed from 450 K with a second learned potential. At each listed coverage DFT took a few steps from the best few of each search, and relaxed the lowest. A lower packing may exist."}, "known_errors": ["This method's transition states missed our check against measurements: r²SCAN+rVV10 put 18 of 19, mostly of small molecules on silicon and metals, lower against the gas than experiments do, and was off by 0.38 eV on average (76% of their mean size, or 3.7 decades in a rate at 250 °C), and rev-vdW-DF2 by 0.30 eV (59%). A second check judged r²SCAN+rVV10's mean errors by pass marks that we fixed beforehand. Its measurements are mostly of small molecules, and its desorptions mostly of weakly bound ones, near 200 K. The 55 free-energy barriers to desorption from metals were 22% off, mostly too high, which passes, but is no better than guessing one value for all (rev-vdW-DF2 was 30% off, mostly too low, and misses). Without Au and Ag r²SCAN+rVV10's error is 32%, which would miss. The 31 on bare oxides and graphite were 18% off, which passes (rev-vdW-DF2 was 29% off, and misses). The 20 prefactors of desorption were 1.5 decades off, mostly too high, which only just passes, but is no better than guessing one value for all. The 16 free-energy barriers to a first reaction on metals were 26% off, mostly too low, which misses (rev-vdW-DF2 was 26% off, mostly too low, and misses). The 14 free-energy barriers to a layer's decomposition on metals were 51% off, mostly too high, which misses, and is no better than guessing one value for all (rev-vdW-DF2 was 50% off, and misses). The worst was four times too high, in a perfect layer that left its fragments no free site, and 3 more layers gave no value. The 10 chances that a precursor reacts at a collision were 4.2 decades off, too high in 8, which misses, and is no better than guessing one value for all (rev-vdW-DF2 was 4.0 decades off, too high in 8, and misses). About half of those references are our estimates from the dose that saturates a face, whereas the calculation is for its best site. The 12 chances that H₂ or CH₄ reacts at a collision with a metal were 1.6 decades off, too high in 12, which passes (rev-vdW-DF2 was 1.0 decades off, too high in 10, and passes). The 43 full layers' densities were 27% off, which misses. On metals the outcome was right for 42 of 43 molecules that react on heating, and 18 of 27 that leave whole, which misses. Another 5 of its slowest cases hadn't ended. No rate was checked for a precursor of Mo, Ru or Hf, on a native oxide, or for any precursor on a layer.", "Of 30 random early layers that were searched again, twice as hard and from another seed, 28 (nine on conductors) were compared in r²SCAN+rVV10, as the other two had since been given another form. The full layer's count changed in 10 (36%), by one molecule in seven and by two in three, so its density is rough. At the same coverage the mean energy of adding moved by 0.05 eV on average (4% of its mean size), either way. The first molecule's moved by over 0.1 eV in five, and by 0.69 eV (32%) at most.", "Every molecule takes one form, that of the first on the clean face, and counts only if it lies about as close to the face as that. Later reactions, such as further bonds to the face or cross-links, are left out, as are the barriers to adding each molecule. The cell holds a whole number of molecules, so the density comes in steps of 0.65 per nm². A real layer has disorder and gaps that so small a cell can't show.", "Energies are electronic ones, extrapolated to no smearing, with no zero-point, thermal or entropy terms and no spin–orbit coupling. They hold for this slab and coverage, and the slab's size wasn't varied for this case.", "These are calculated steps on ideal slabs, and no forecast of whether or where a film grows, even where the methods agree. A rule that we built on such steps called 22 of 50 published cases of selective deposition rightly (44%), where always saying “no selectivity” gets 25."], "doubts": ["Some of these results are doubtful; see the notes after them."], "coverages": {"about": "An energy of adding is the equation's, for each molecule that was added since the row before, and is negative where that is favourable. Heights are those of each molecule's top atom above the clean face's four highest heavy atoms. The hidden share and the widest opening (a circle's diameter) are of the molecules' van der Waals spheres, seen from straight above. The spacing is the mean distance to the nearest molecule's foot. Charges are Bader's, for each molecule's largest fragment. All but the energies are r²SCAN+rVV10's.", "in_order": [{"molecules": 0, "per_nm2": 0.0, "dipole_e_Å": 0.1, "work_function_eV": 4.76}, {"molecules": 1, "per_nm2": 0.7, "energy_of_adding_eV": {"r²SCAN+rVV10": -2.4, "rev-vdW-DF2": -2.12, "optB88-vdW": -2.02, "RPBE": -0.65}, "bonds_to_the_face": {"C–Mo": {"for_each_molecule": 5.0, "mean_Å": 2.39}}, "heights_Å": [5.0], "spacing_Å": 13.0, "hidden_share": 0.25, "widest_opening_Å": 8.4, "charge_e": -0.86, "dipole_e_Å": 0.62, "work_function_eV": 4.15}, {"molecules": 2, "per_nm2": 1.3, "bonds_to_the_face": {"C–Mo": {"for_each_molecule": 5.0, "mean_Å": 2.39}}, "heights_Å": [5.1, 5.2], "spacing_Å": 5.2, "hidden_share": 0.5, "widest_opening_Å": 5.7, "charge_e": -0.88, "dipole_e_Å": 0.98, "work_function_eV": 3.72}, {"molecules": 3, "per_nm2": 2.0, "bonds_to_the_face": {"C–Mo": {"for_each_molecule": 4.0, "mean_Å": 2.35}}, "heights_Å": [5.0, 5.0, 5.1], "spacing_Å": 4.5, "hidden_share": 0.73, "widest_opening_Å": 3.7, "charge_e": -0.8, "dipole_e_Å": 1.31, "work_function_eV": 3.33}, {"molecules": 4, "per_nm2": 2.6, "bonds_to_the_face": {"C–Mo": {"for_each_molecule": 4.2, "mean_Å": 2.35}}, "heights_Å": [5.2, 5.3, 5.6, 5.9], "spacing_Å": 4.8, "hidden_share": 0.88, "widest_opening_Å": 2.1, "charge_e": -0.82, "dipole_e_Å": 1.4, "work_function_eV": 3.21}, {"molecules": 5, "per_nm2": 3.3, "is": "the full layer", "bonds_to_the_face": {"C–Mo": {"for_each_molecule": 4.2, "mean_Å": 2.35}}, "heights_Å": [5.4, 5.6, 5.9, 6.2, 7.9], "spacing_Å": 4.6, "hidden_share": 0.94, "widest_opening_Å": 1.2, "charge_e": -0.81, "dipole_e_Å": 1.41, "work_function_eV": 3.2}, {"molecules": 6, "per_nm2": 3.9, "is": "one more than the full layer", "bonds_to_the_face": {"C–Mo": {"for_each_molecule": 4.0, "mean_Å": 2.34}}, "heights_Å": [5.6, 6.3, 6.5, 7.0, 7.6, 7.6], "spacing_Å": 4.3, "hidden_share": 0.99, "widest_opening_Å": 0.9, "charge_e": -0.76, "dipole_e_Å": 1.41, "work_function_eV": 3.2}]}, "full_layer": {"criterion": "By our own criterion the layer is full once further molecules would each gain over 0.7 eV less than the first, on average. That includes 0.1 eV, as its first molecule lies deeper than in the separate calculation on the clean face. The rest is, roughly and within bounds of our own, how much more weakly a molecule could bind and still be taken up and stay at 200 °C.", "molecules": 5, "per_nm2": 3.3, "count_by_each_method_among_the_listed_coverages": {"r²SCAN+rVV10": 5, "rev-vdW-DF2": 5, "optB88-vdW": 6, "RPBE": 5}}, "values": [{"quantity": "the energy of adding the first molecule", "eV": {"r²SCAN+rVV10": -2.4, "rev-vdW-DF2": -2.12, "optB88-vdW": -2.02, "RPBE": -0.65}, "agreement": "The slab's 3 methods with dispersion agree on the sign, and span 0.38 eV, or 16% of r²SCAN+rVV10's value. RPBE, without dispersion, has the same sign as r²SCAN+rVV10."}, {"quantity": "the mean energy of adding a molecule, up to the full layer", "eV": {"r²SCAN+rVV10": -2.13, "rev-vdW-DF2": -1.9, "optB88-vdW": -1.89, "RPBE": -0.37}, "agreement": "The slab's 3 methods with dispersion agree on the sign, and span 0.24 eV, or 11% of r²SCAN+rVV10's value. RPBE, without dispersion, has the same sign as r²SCAN+rVV10."}], "desorption": {"about": "Rates are by transition-state theory, from each named method's energies on r²SCAN+rVV10's structures, with a value for each temperature. The spread is the range of the methods' logarithms. rev-vdW-DF2 and optB88-vdW are close kin, so their agreement shows little. Gases are ideal, with their translation, rigid rotation, symmetry number and spin. Calculated vibrations are r²SCAN+rVV10's harmonic ones, of the whole molecule and of the surface's light atoms that it engages. A small imaginary one counts as real, and any under 50 cm⁻¹ is raised to that. Every site is taken to cover 0.2 nm², to match the calculated one, to ignore its neighbours and to trap each molecule that strikes it while it's empty. Desorption follows from that by detailed balance. “At once” marks a constant over kT/h, about 10¹³ s⁻¹, where this theory fails and no spread is given. Tunnelling, other conformers and a weakly bound molecule's free gliding are left out, so the spread isn't the whole error. These are single steps on an ideal face, and not rates of growth. The rates below, of a molecule alone and from the full layer, both take the vibrations of a lone molecule on the clean face.", "celsius": [150, 250, 350, 450], "log10_per_second_alone": {"r²SCAN+rVV10": [-10.2, -4.6, -0.8, 1.9], "rev-vdW-DF2": [-6.9, -1.9, 1.5, 3.9], "optB88-vdW": [-5.6, -0.9, 2.3, 4.6], "spread": [4.6, 3.7, 3.1, 2.7]}}, "notes": ["On a 3×3 mesh of k-points, r²SCAN+rVV10 moves the first molecule's energy by -0.01 eV (1%).", "On a 3×3 mesh of k-points, r²SCAN+rVV10 moves the full layer's mean energy by +0.00 eV (0%)."], "structure": {"about": "The full layer as r²SCAN+rVV10 relaxed it, in Å, without the hydrogens on carbon. The vacuum lies along +z.", "cell_in_the_plane": [[12.96, 0.0], [-6.1, 11.86]], "molecules": ["C -2.03 12.59 14.54; C -3.05 13.64 14.66; C -4.01 13.58 15.84; C -3.32 13.54 17.20; C -4.31 13.65 18.35; C -3.64 13.60 19.72", "C 10.13 7.30 14.54; C 9.05 8.30 14.64; C 8.11 8.15 15.83; C 6.94 9.10 15.89; C 6.10 8.90 17.15; C 4.93 9.87 17.25", "C 7.10 4.05 14.55; C 6.02 5.05 14.63; C 5.07 4.95 15.81; C 3.87 5.87 15.77; C 3.01 5.79 17.02; C 1.88 6.81 17.03", "C 11.55 0.64 14.36; C 11.75 2.13 14.57; C 11.07 2.73 15.79; C 11.47 4.16 16.10; C 10.62 4.76 17.22; C 11.20 6.04 17.80", "C 2.23 9.20 14.31; C 1.98 10.55 14.88; C 0.87 10.73 15.91; C 0.85 12.13 16.50; C 2.02 12.43 17.44; C 1.91 13.81 18.07"], "atoms_of_the_face_that_they_are_bonded_to": "Mo 6.10 6.45 12.61; Mo 4.23 11.40 12.62; Mo 3.81 8.68 12.60; Mo 1.58 10.76 12.72; Mo 1.10 8.06 12.62; Mo 5.75 3.80 12.75; Mo 5.37 1.07 12.57; Mo -1.51 7.58 12.62; Mo 3.06 3.18 12.66; Mo 2.69 0.56 12.76; Mo -3.80 9.68 12.61; Mo 8.79 7.05 12.75; Mo 8.40 4.31 12.58; Mo 0.35 2.77 12.64; Mo 0.02 -0.01 12.57; Mo 10.72 2.13 12.66"}, "notes_on_the_results": {"doubts": ["By r²SCAN+rVV10's rates BuCHCH₂ → C₆H₁₁* + ½ H₂ (by scission of one of its C–H bonds) is likelier than this form, but didn't hold in the layer's calculation."]}, "run_times": ["search for a layer's packing with the learned potential PET-MAD and D3(BJ), 16 runs (105 to 232 atoms): 207 to 1,177 s each on 32 vCPUs (AMD EPYC).", "r²SCAN+rVV10 relaxation, with the learned potential PET-MAD choosing the steps, 22 runs (88 to 207 atoms): 139 to 2,954 s each on 16 vCPUs (AMD EPYC, Intel Xeon).", "r²SCAN+rVV10 single point, with a search for lower electronic states, 30 runs (88 to 214 atoms): 677 to 4,103 s each on 16 vCPUs (AMD EPYC, Intel Xeon).", "anneals by molecular dynamics, and relaxations with a learned potential, and not DFT, 14 runs (105 to 214 atoms): 35 to 153 s each on one shared H100.", "r²SCAN+rVV10 start of a relaxation, with the learned potential PET-MAD choosing the steps, 56 runs (105 to 214 atoms): 175 to 1,509 s each on 16 vCPUs (AMD EPYC, Intel Xeon).", "r²SCAN+rVV10 relaxation of a molecule in the DFT code, with the learned potential PET-MAD choosing the steps, 2 runs (2 to 18 atoms): 13 to 35 s each on 8 vCPUs (AMD EPYC, Intel Xeon).", "r²SCAN+rVV10 single point of a molecule in the DFT code, with a search for lower electronic states, 2 runs (2 to 18 atoms): 14 to 77 s each on 8 vCPUs (AMD EPYC, Intel Xeon).", "rev-vdW-DF2 single point, with a search for lower electronic states, 10 runs (88 to 196 atoms): 459 to 1,531 s each on 16 vCPUs (AMD EPYC, Intel Xeon).", "optB88-vdW single point, with a search for lower electronic states, 10 runs (88 to 196 atoms): 503 to 2,403 s each on 16 vCPUs (AMD EPYC, Intel Xeon).", "RPBE single point, with a search for lower electronic states, 10 runs (88 to 196 atoms): 471 to 1,867 s each on 16 vCPUs (AMD EPYC, Intel Xeon).", "rev-vdW-DF2 single point of a molecule in the DFT code, with a search for lower electronic states, 2 runs (2 to 18 atoms): 14 to 19 s each on 8 vCPUs (AMD EPYC).", "optB88-vdW single point of a molecule in the DFT code, with a search for lower electronic states, 2 runs (2 to 18 atoms): 14 to 20 s each on 8 vCPUs (AMD EPYC).", "RPBE single point of a molecule in the DFT code, with a search for lower electronic states, 2 runs (2 to 18 atoms): 7 to 11 s each on 8 vCPUs (AMD EPYC).", "r²SCAN+rVV10 single point, with a search for lower electronic states, 4 runs (88 to 178 atoms): 669 to 1,502 s each on 32 vCPUs (AMD EPYC, Intel Xeon).", "search for a layer's weakest molecule with the learned potential PET-MAD and D3(BJ) (178 atoms): 70 s on 16 vCPUs (AMD EPYC)."]}